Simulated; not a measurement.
{"formula": "SrCu6P2", "space_group": "P4/mmm", "property": "relaxed structure and formation energy", "method": {"name": "r²SCAN", "program": "dft", "known_error": "On compounds other than oxides and halides in our tests, it missed measured formation enthalpies by 0.06 eV per atom and volumes by 1.6% on average. Its competing phases and elements may have used one too. Put on one zero, their energies agreed within 0.13 meV per atom in nine of ten, but about one magnetic run in fifty ended in another state."}, "notes": ["A learned potential took the relaxation's first steps, and DFT finished it. No distortion of lower symmetry was looked for, except any that an order of spins or orbitals brings, so the crystal may be unstable against one.", "The hull is built from a list of measured and predicted phases of these elements, in the same method. Most of those were relaxed by a learned potential and then loosely by DFT, which in a few left the potential's cell as it was.", "In our tests the cohesive energies of 22 transition metals missed by 0.4 eV per atom on average, and a compound carries its elements' errors in proportion.", "The states at the Fermi level are averaged over about 0.1 eV.", "A label such as Cu1 counts that element's sites, in the structure's order.", "The formation energy is relative to fcc Sr (ferromagnetic in r²SCAN, unlike the real metal; the moments lower that metal by about 8 meV per Sr atom), fcc Cu and black P (measured enthalpies usually start from red P or else from white P, which lies higher).", "Our list of phases has no other structure of this formula, so none was compared."], "structure": {"cell": {"a": 4.009, "c": 8.459}, "sites": [["Sr", "1a", 0, 0, 0], ["Cu", "1b", 0, 0, 0.5], ["Cu", "1d", 0.5, 0.5, 0.5], ["Cu", "4i", 0, 0.5, 0.3225], ["P", "2h", 0.5, 0.5, 0.1939]], "relaxed_in": "r²SCAN", "before_relaxation": {"source": "a calculated one, made by putting other elements into a structure from the Materials Project or the Crystallography Open Database and relaxing it with the learned potential PET-OMat", "space_group": "P4/mmm", "cell": {"a": 4.026, "c": 8.498}, "sites": [["Sr", "1a", 0, 0, 0], ["Cu", "1b", 0, 0, 0.5], ["Cu", "1d", 0.5, 0.5, 0.5], ["Cu", "4i", 0, 0.5, 0.3185], ["P", "2h", 0.5, 0.5, 0.1878]]}}, "values": {"formation_energy_eV_per_atom": -0.363, "energy_above_hull_meV_per_atom": 8, "cohesive_energy_eV_per_atom": 3.91, "band_gap_eV": 0.0, "states_at_fermi_level_per_eV_per_atom": 0.25, "unenhanced_sommerfeld_coefficient_mJ_per_K2_per_mol_of_atoms": 0.59, "density_g_per_cm3": 6.48, "volume_Å3_per_atom": 15.11, "magnetic_order": "none", "dimensions_of_bonding": 3, "is_polar": false, "nearest_neighbours_Å": {"Cu–P": 2.28, "Cu–Cu": 2.5, "Sr–P": 3.28}, "neighbours": {"Sr": "8 P at 3.28 Å [SrP₈ cube]", "Cu1": "12 Cu (8 at 2.50 and 4 at 2.83 Å) [distorted cuboctahedron]", "Cu2": "12 Cu (8 at 2.50 and 4 at 2.83 Å) and 2 P at 2.59 Å", "Cu3": "2 P at 2.28 Å and 8 Cu (4 at 2.50 and 4 at 2.83 Å)", "P": "5 Cu (4 at 2.28 and 1 at 2.59 Å) and 4 Sr at 3.28 Å"}, "shortest_distances_of_other_pairs_Å": {"Sr–Cu": 3.39}, "lowest_mixture_of_other_formulas": [{"formula": "SrCu10P4", "space_group": "C2/m", "share_of_atoms": 0.556, "formation_energy_eV_per_atom": -0.285, "structure_is_by_analogy": true}, {"formula": "SrCuP", "space_group": "P6_3/mmc", "share_of_atoms": 0.222, "formation_energy_eV_per_atom": -0.958, "structure_is_from": "the Materials Project"}, {"formula": "Cu", "share_of_atoms": 0.222}], "energy_above_that_mixture_meV_per_atom": 8}, "notes_on_the_results": {"notes": ["Through its 8 P, Sr shares faces with 4 Sr, and edges with 4 Sr. That count leaves out Cu.", "The relaxed crystal is itself among the listed phases, one from Alexandria.", "No lower state came from starting with parallel spins."]}, "run_times": {"relaxation_and_ground_state": ["The learned potential PET-MAD, first guess at the structure, which DFT may not use (9 atoms): 12 s on 4 vCPUs (Intel Xeon).", "r²SCAN single point, 5 runs (9 atoms): from 6 s (64 k-points, spin-polarised) to 14 s (294 k-points, spin-polarised, light settings) on 4 vCPUs (AMD EPYC), summing to 43 s.", "r²SCAN relaxation (9 atoms, 294 k-points, 5 steps): 10 s on 4 vCPUs (AMD EPYC).", "r²SCAN relaxation (9 atoms, 576 k-points, 5 steps): 15 s on 16 vCPUs (AMD EPYC).", "r²SCAN single point with band energies (9 atoms, 300 k-points, bands at 160 k-points): 9 s on 4 vCPUs (AMD EPYC).", "Together these used 8.9 vCPU-minutes."]}}